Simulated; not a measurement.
{"formula": "Nd2O2(O2)", "space_group": "C2/m", "property": "Seebeck coefficient against doping and temperature", "of": {"carriers": "electrons"}, "method": {"name": "Boltzmann equation at a constant relaxation time, on r²SCAN's bands with spin–orbit coupling", "program": "VASP 6.6.1 and BoltzTraP2 26.3.1", "known_error": "In our only tests with gaps over 1 eV in r²SCAN, on three oxides and TiCoSb, whose gaps reach 2.2 eV, it fell short of all 14 measured coefficients, typically by a third."}, "notes": ["The bands are VASP's, with its own PAW files, since our DFT code can't give spin–orbit coupling with the PAW files that we made to hold 4f in the core. So their gap without the coupling can differ from the ground state's.", "BoltzTraP2 interpolated the bands from 403 k-points that symmetry leaves distinct, and misses further points near the edges by about 1 meV.", "Each mass is that of one parabolic band with as many electrons and the same conductivity or Seebeck coefficient.", "The values without an axis are for grains of all orientations side by side. In so low a symmetry the axes are the conductivity's principal ones, which are found anew at each doping and temperature.", "While one sign of carrier conducts, the coefficient depends on how the relaxation time changes with energy, and not on its length. The second set of values has scattering in proportion to the density of states, which in doped crystals missed measurements by more, nearly always falling short, and sometimes had the wrong sign.", "Doping only moves the Fermi level in the static crystal's bands, which is crude at 10²¹ per cm³. Phonon drag and polarons are left out, and whether the crystal can be so doped or so heated isn't calculated.", "The remaining notes are on the crystal's structure and ground state.", "Nd is calculated as trivalent, with its 4f electrons held in the core, so their moment and levels are left out. Its PAW file is pslibrary's, regenerated with an added f projector that was set by agreement with VASP.", "The gap in r²SCAN is usually too narrow, but the 4f levels that are left out, above all Pr's and Tb's, can really lie inside a wide gap, and make the real one narrower still."], "caution": "Some of these results are doubtful; see the notes after them.", "values": {"net_doping_per_cm3": [1e+18, 1e+19, 1e+20, 1e+21], "seebeck_coefficient_microvolt_per_K": {"300 K": [-561, -364, -185, -76], "600 K": [-682, -484, -292, -131], "900 K": [-747, -549, -353, -172]}, "seebeck_coefficient_with_scattering_by_density_of_states_microvolt_per_K": {"300 K": [-492, -296, -116, -27], "600 K": [-590, -393, -201, -54], "900 K": [-657, -459, -264, -90]}, "seebeck_coefficient_by_axis_microvolt_per_K": {"best conducting": {"300 K": [-564, -368, -189, -82], "600 K": [-692, -494, -303, -142], "900 K": [-760, -562, -366, -184]}, "second": {"300 K": [-557, -361, -181, -70], "600 K": [-673, -475, -283, -121], "900 K": [-736, -537, -341, -159]}, "third": {"300 K": [-561, -364, -185, -69], "600 K": [-676, -478, -286, -119], "900 K": [-736, -538, -342, -159]}}, "conductivity_over_relaxation_time_1e18_per_ohm_m_s": {"300 K": [0.03, 0.3, 3.0, 24], "600 K": [0.026, 0.26, 2.5, 21], "900 K": [0.02, 0.2, 2.0, 17]}, "conductivity_over_relaxation_time_by_axis_1e18_per_ohm_m_s": {"best conducting": {"300 K": [0.039, 0.39, 3.8, 35], "600 K": [0.035, 0.35, 3.4, 31], "900 K": [0.029, 0.29, 2.8, 26]}, "second": {"300 K": [0.039, 0.39, 3.7, 29], "600 K": [0.031, 0.31, 3.0, 24], "900 K": [0.023, 0.23, 2.3, 19]}, "third": {"300 K": [0.013, 0.13, 1.3, 10], "600 K": [0.011, 0.11, 1.1, 8.5], "900 K": [0.0082, 0.082, 0.8, 6.6]}}, "fermi_level_above_the_conduction_band_bottom_eV": {"300 K": [-0.1, -0.04, 0.03, 0.16], "600 K": [-0.27, -0.15, -0.03, 0.14], "900 K": [-0.48, -0.3, -0.12, 0.09]}, "conductivity_mass_in_electron_masses": {"300 K": [0.92, 0.93, 0.95, 1.2], "600 K": [1.1, 1.1, 1.1, 1.3], "900 K": [1.4, 1.4, 1.4, 1.7]}, "seebeck_mass_in_electron_masses": {"300 K": [1.7, 1.7, 1.8, 2.6], "600 K": [2.2, 2.2, 2.2, 2.5], "900 K": [2.4, 2.4, 2.4, 2.5]}, "highest_power_factor_over_relaxation_time_1e10_W_per_m_K2_s": {"300 K": 15, "600 K": 37, "900 K": 50}, "doping_at_that_power_factor_per_cm3": {"300 K": 7e+20, "600 K": 8e+20, "900 K": 1e+21}, "seebeck_coefficient_at_that_power_factor_microvolt_per_K": {"300 K": -91, "600 K": -143, "900 K": -172}, "with_a_coefficient_of_at_least_100_microvolt_per_K": {"highest_power_factor_over_relaxation_time_1e10_W_per_m_K2_s": {"300 K": 14}, "doping_at_that_power_factor_per_cm3": {"300 K": 5e+20}, "seebeck_coefficient_at_that_power_factor_microvolt_per_K": {"300 K": -100}}, "gap_of_these_bands_eV": 4.05}, "structure": {"cell": {"a": 6.719, "b": 4.035, "c": 6.518, "beta": 97.93}, "sites": [["Nd", "4i", 0.1984, 0, 0.2311], ["O", "4i", 0.1525, 0, 0.8583], ["O", "4i", 0.4226, 0, 0.5714]], "relaxed_in": "r²SCAN", "starting_structure": "a calculated one from the Materials Project"}, "ground_state": {"method": "r²SCAN", "program": "our DFT code", "energy_above_hull_meV_per_atom": 0, "magnetic_order_without_4f_moments": "none"}, "notes_on_the_results": {"notes": ["The bands have a gap of 4.05 eV, against a gap of 4.06 eV without spin–orbit coupling. The 4f electrons of Nd are held in the core. That leaves out their moments, which would scatter the carriers, and their levels, which may lie in the gap and trap them.", "Within 0.3 eV of their bottom, the conduction bands have minima at a point near k = (1, 0.33, −0.5) (2 valleys) and at the zone-boundary point k = (0, 0, 0.5) (one valley, 0.10 eV higher). Here k is in the reciprocal axes of the conventional cell. Valleys with a barrier of under 15 meV between them count as one.", "The highest power factor is sought among the dopings of 10¹⁷ to 10²¹ per cm³ that give the coefficient the carriers' own sign, and leave the Fermi level within 0.5 eV of the gap. At 900 K it is still rising at one of those limits. At 300 K its coefficient is under 100 μV/K in size, so the carriers' own conduction of heat would leave a poor thermoelectric."]}, "run_times": {"this_property": ["VASP, r²SCAN single point, 2 runs (6 atoms): 24 s (64 k-points, light settings) and 78 s (256 k-points) on 4 vCPUs (AMD EPYC).", "VASP, r²SCAN single point with band energies (6 atoms, 108 k-points, bands at 274 k-points): 3.8 min on 4 vCPUs (AMD EPYC).", "VASP, r²SCAN+SOC single point with band energies, 2 runs (6 atoms, 108 k-points): 6.4 min (bands at 140 k-points) and 11 min (bands at 303 k-points) on 16 vCPUs (Intel Xeon).", "BoltzTraP2, band interpolation and Boltzmann transport (6 atoms, 6 bands, 403 irreducible k-points): 6 s on 4 vCPUs (Intel Xeon).", "BoltzTraP2, band interpolation and search for valleys (6 atoms, 6 bands, 403 irreducible k-points): 3 s on 4 vCPUs (Intel Xeon).", "Together these used 4.9 vCPU-hours."]}}